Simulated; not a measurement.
{"formula": "BaCa(O2)2", "space_group": "P-1", "property": "Seebeck coefficient against doping and temperature", "of": {"carriers": "holes"}, "method": {"name": "Boltzmann equation at a constant relaxation time, on HSE06's bands with spin–orbit coupling", "program": "The DFT code and BoltzTraP2 26.3.1", "known_error": "In our only tests with gaps over 1 eV in r²SCAN, on three oxides and TiCoSb, whose gaps reach 2.2 eV, it fell short of all 14 measured coefficients, typically by a third. Our tests had bands that were fitted to HSE06's levels at fewer k-points."}, "notes": ["Each mass is that of one parabolic band with as many holes and the same conductivity or Seebeck coefficient.", "The values without an axis are for grains of all orientations side by side. In so low a symmetry the axes are the conductivity's principal ones, which are found anew at each doping and temperature.", "While one sign of carrier conducts, the coefficient depends on how the relaxation time changes with energy, and not on its length. The second set of values has scattering in proportion to the density of states, which in doped crystals missed measurements by more, nearly always falling short, and sometimes had the wrong sign.", "Doping only moves the Fermi level in the static crystal's bands, which is crude at 10²¹ per cm³. Phonon drag and polarons are left out, and whether the crystal can be so doped or so heated isn't calculated.", "The remaining notes are on the crystal's structure and ground state.", "The gap in r²SCAN is typically 20 to 30% too narrow, by our tests."], "caution": "Some of these results are doubtful; see the notes after them.", "structure": {"cell": {"a": 3.963, "b": 4.114, "c": 5.643, "alpha": 88.51, "beta": 87.45, "gamma": 80.05}, "sites": [["Ba", "1a", 0, 0, 0], ["Ca", "1h", 0.5, 0.5, 0.5], ["O", "2i", 0.0641, 0.1594, 0.4968], ["O", "2i", 0.4251, 0.4318, 0.8997]], "relaxed_in": "r²SCAN", "starting_structure": "a calculated one from the Open Quantum Materials Database"}, "values": {"net_doping_per_cm3": [1e+18, 1e+19, 1e+20, 1e+21], "seebeck_coefficient_microvolt_per_K": {"300 K": [734, 536, 341, 164], "600 K": [832, 633, 435, 243], "900 K": [878, 680, 482, 286]}, "seebeck_coefficient_with_scattering_by_density_of_states_microvolt_per_K": {"300 K": [632, 435, 244, 99], "600 K": [758, 560, 363, 179], "900 K": [826, 627, 430, 238]}, "seebeck_coefficient_by_axis_microvolt_per_K": {"best conducting": {"300 K": [729, 531, 336, 157], "600 K": [815, 617, 419, 224], "900 K": [862, 664, 466, 271]}, "second": {"300 K": [724, 526, 331, 154], "600 K": [826, 627, 430, 238], "900 K": [874, 675, 477, 280]}, "third": {"300 K": [801, 603, 409, 236], "600 K": [896, 698, 499, 301], "900 K": [922, 723, 525, 325]}}, "conductivity_over_relaxation_time_1e18_per_ohm_m_s": {"300 K": [0.012, 0.12, 1.1, 10], "600 K": [0.0084, 0.084, 0.84, 7.9], "900 K": [0.0068, 0.068, 0.68, 6.5]}, "conductivity_over_relaxation_time_by_axis_1e18_per_ohm_m_s": {"best conducting": {"300 K": [0.018, 0.18, 1.8, 16], "600 K": [0.012, 0.12, 1.2, 11], "900 K": [0.009, 0.09, 0.89, 8.5]}, "second": {"300 K": [0.014, 0.14, 1.3, 11], "600 K": [0.0092, 0.092, 0.92, 8.6], "900 K": [0.0073, 0.073, 0.72, 7.0]}, "third": {"300 K": [0.003, 0.03, 0.3, 3.3], "600 K": [0.004, 0.04, 0.4, 4.1], "900 K": [0.0041, 0.041, 0.41, 4.1]}}, "fermi_level_below_the_valence_band_top_eV": {"300 K": [-0.15, -0.09, -0.03, 0.05], "600 K": [-0.37, -0.25, -0.13, 0.0], "900 K": [-0.62, -0.44, -0.26, -0.07]}, "conductivity_mass_in_electron_masses": {"300 K": [2.4, 2.4, 2.5, 2.8], "600 K": [3.3, 3.3, 3.4, 3.5], "900 K": [4.2, 4.2, 4.2, 4.3]}, "seebeck_mass_in_electron_masses": {"300 K": [6.4, 6.4, 6.5, 7.0], "600 K": [6.8, 6.8, 6.9, 6.9], "900 K": [6.6, 6.6, 6.6, 6.5]}, "highest_power_factor_over_relaxation_time_1e10_W_per_m_K2_s": {"300 K": 27, "600 K": 47, "900 K": 53}, "doping_at_that_power_factor_per_cm3": {"300 K": 1e+21, "600 K": 1e+21, "900 K": 1e+21}, "seebeck_coefficient_at_that_power_factor_microvolt_per_K": {"300 K": 164, "600 K": 243, "900 K": 286}, "gap_of_these_bands_eV": 4.63}, "ground_state": {"method": "r²SCAN", "program": "dft", "energy_above_hull_meV_per_atom": 72, "magnetic_order": "none"}, "notes_on_the_results": {"notes": ["HSE06's levels were calculated at every k-point. A rough fit to them, from r²SCAN's bands, served only to choose the first of those k-points.", "The bands have a gap of 4.63 eV, against a gap of 3.11 eV in r²SCAN with spin–orbit coupling.", "Within 0.3 eV of their top, the valence bands have maxima at the zone-boundary point k = (0, 0.5, 0.5) (one valley), at the zone-boundary point k = (0.5, 0, 0.5) (one valley, 0.01 eV lower), at the zone-boundary point k = (0.5, 0, 0.5) (one valley, 0.06 eV lower), at the zone-boundary point k = (0.5, 0, 0.5) (one valley, 0.18 eV lower) and further off at other points. Here k is in the reciprocal axes of the conventional cell. Valleys with a barrier of under 15 meV between them count as one. Where two bands cross, the interpolation can make the crossing look like a valley.", "The sums count the calculated bands' states within 1.2 eV of the band edges, with BoltzTraP2's limit on the Fermi function's argument (fd._FD_XMAX) set to 60. For the second set, our script finds the mean squared velocity at each energy in bins of 0.005 meV, on up to eight randomly shifted k-meshes.", "BoltzTraP2 interpolated the bands from 651 k-points that symmetry leaves distinct, and misses further points near the edges by about 1 meV. As a check, the sums were repeated with those further points in the interpolation, with other random shifts. That changes the given tables of Seebeck coefficients and conductivities by 1% or less, with a coefficient's size taken as at least 86 μV/K and at most 500.", "The highest power factor is sought among the dopings of 10¹⁷ to 10²¹ per cm³ that give the coefficient the carriers' own sign, and leave the Fermi level within 0.5 eV of the gap. At 300, 600 and 900 K it is still rising at one of those limits."]}, "run_times": {"this_property": ["r²SCAN+SOC single point with band energies, 7 runs (6 atoms, 100 k-points): from 6 s (bands at 31 k-points) to 13 s (bands at 150 k-points) on 16 vCPUs (AMD EPYC), summing to 63 s.", "Gaussian-process model of a hybrid's correction to the bands, 4 runs: 2 to 3 s each on 4 vCPUs (AMD EPYC), summing to 11 s.", "HSE06+SOC single point with band energies, 3 runs (6 atoms, 60 k-points, light settings): from 23 s (bands at 28 k-points) to 30 s (bands at 20 k-points) on 16 vCPUs (AMD EPYC), summing to 79 s.", "HSE06+SOC single point with band energies, 3 runs (6 atoms, 60 k-points, light settings): from 41 s (bands at 19 k-points) to 30 min (bands at 357 k-points) on 16 vCPUs (Intel Xeon), summing to 38 min.", "BoltzTraP2, band interpolation and Boltzmann transport, 2 runs (6 atoms, 6 bands): 30 s (651 irreducible k-points) and 36 s (687 irreducible k-points) on 4 vCPUs (AMD EPYC).", "BoltzTraP2, band interpolation and search for valleys (6 atoms, 6 bands, 651 irreducible k-points): 16 s on 4 vCPUs (AMD EPYC).", "Together these used 11 vCPU-hours."]}}